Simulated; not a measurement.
{"formula": "Y2Pd", "space_group": "Pnma", "property": "orbital make-up of the electronic states", "method": {"name": "r²SCAN, with Löwdin's projections of the states", "program": "our DFT code", "known_error": "In our tests on 61 crystals, our DFT code and VASP agreed within 0.05 eV on a centre and 1 point on a share nine times in ten, but another choice of orbitals often changes a share by 10 to 60% of itself, and typically moves a centre by 0.1 eV, or by 0.3 for an early metal's d and 0.7 for a metal's p."}, "notes": ["Our DFT code projects the states on free atoms' orbitals, made orthogonal by Löwdin's method, and our own script averages over energy, so counts and shares are approximate.", "A shell's centre is the mean energy of the middle 80% of its filled states, over all its element's atoms, and its marks are the means around their 10% and 90% points. Its count includes its share of the bonds, so a formally empty shell has one too.", "Energies are from the Fermi level, and states are counted down to −12 eV, or −17 for Y 4d. A shell may have gaps between its marks, so its centre is a mean and needn't be a level. Weight in a distant band can pull a mark far out, and the centre too.", "Densities of states are of both spins, and are converged to about 5%, except beside narrow peaks and in dips. Those at the Fermi level are averaged over about 0.1 eV, so beside a steep edge they take in its tail.", "The rest of the states lies in shells that aren't named, such as most elements' outer s, or in no orbital, as between the atoms. Most metals' empty p shells aren't projected on, so their neighbours' counts and shares take in part of that weight.", "The d shell of Y is wide enough to take in part of the neighbours' states, so its weight in the filled states and at the Fermi level can be too high."], "caution": "The crystal's structure or ground state is in some doubt; see the notes after the results.", "structure": {"cell": {"a": 7.106, "b": 4.921, "c": 8.758}, "sites": [["Y", "4c", 0.0147, 0.25, 0.1689], ["Y", "4c", 0.1428, 0.25, 0.5837], ["Pd", "4c", 0.2408, 0.25, 0.9079]], "relaxed_in": "r²SCAN", "starting_structure": "a calculated one from the Open Quantum Materials Database"}, "values": {"filled_shells": {"Y 4d": {"electrons_per_atom": 2.0, "centre_eV": -1.57, "lower_mark_eV": -3.7, "upper_mark_eV": -0.2}, "Pd 4d": {"electrons_per_atom": 9.2, "centre_eV": -3.46, "lower_mark_eV": -3.8, "upper_mark_eV": -3.1}}, "states_at_the_fermi_level_per_eV_per_atom": 1.07, "mean_states_per_eV_per_atom_in_ranges_from_the_fermi_level": {"−1.5 to 0 eV": 0.69, "−0.3 to 0 eV": 0.97, "0 to 0.3 eV": 0.98, "0 to 1.5 eV": 0.94}, "shares_at_the_fermi_level_percent": {"Y 4d": 74, "Pd 4d": 5, "the rest": 21}, "states_at_the_fermi_level_per_eV_per_atom_of_its_element": {"Y 4d": 1.19, "Pd 4d": 0.16}}, "ground_state": {"method": "r²SCAN", "program": "our DFT code", "energy_above_hull_meV_per_atom": 5, "magnetic_order": "none"}, "notes_on_the_results": {"notes": ["Within 1.5 eV of the Fermi level the density of states, per eV and atom and averaged over about 0.1 eV, is highest (1.87) at +1.35 eV. Within 1.5 eV of the Fermi level it is lowest (0.33) at +0.80 eV.", "The remaining notes are on the crystal's structure and ground state.", "Learned potentials relaxed some other structures of this formula and put them higher, and DFT didn't calculate them, so one may still be lower."]}, "run_times": {"this_property": ["Our DFT code, r²SCAN single point with density of states (12 atoms, 140 k-points, 1,120-point k-mesh for the density of states): 40 s on 16 vCPUs (AMD EPYC)."]}}